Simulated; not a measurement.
{"formula": "KTaO3", "space_group": "Pm-3m", "property": "sound speeds, the Debye temperature, and rough estimates of the thermal conductivity", "method": {"name": "Christoffel's equation for sound, starting from the crystal as relaxed in revPBE", "program": "dft", "run_in": "revPBE", "by_quantity": ["Debye temperature, longitudinal speed of sound, transverse speed of sound: revPBE, from the elastic constants"], "in_general": "The elastic constants, from strained cells in the ground state's own method, give the speeds and the Debye temperature. Cahill's model gives the conductivity of a glass, and Slack's formula a rough one for the crystal, with no scattering calculated and the anharmonicity guessed from Poisson's ratio. In our test on 51 measured crystals, with r²SCAN's elastic constants, Slack's was typically off by a factor of 2.6, either way. The ground state's own program gives the stresses. Our own scripts fit the elastic constants to them, and apply the published formulas."}, "values": {"longitudinal_sound_speed_of_a_polycrystal_in_km/s": 7.09, "shear_sound_speed_of_a_polycrystal_in_km/s": 4.21, "Debye_mean_of_the_sound_speeds_in_km/s": 4.64, "highest_sound_speed_in_any_direction_in_km/s": 7.63, "lowest_sound_speed_in_any_direction_in_km/s": 3.82, "acoustic_impedance_of_a_polycrystal_in_MRayl": 47.6, "Debye_temperature_from_the_elastic_constants_in_K": 583, "least_lattice_thermal_conductivity_at_300_K_by_Cahill's_model_in_W/(m_K)": 1.24, "lattice_thermal_conductivity_at_300_K_by_Slack's_formula_in_W/(m_K)": 47.8}, "structure": {"cell": {"a": 4.047}, "sites": [["K", "1a", 0, 0, 0], ["Ta", "1b", 0.5, 0.5, 0.5], ["O", "3c", 0, 0.5, 0.5]], "relaxed_in": "revPBE", "starting_structure": "a measured one from the Crystallography Open Database"}, "notes_on_the_results": {"notes": ["Sound, from the elastic constants by the DFT code's revPBE: in a polycrystal 7.09 km/s lengthwise and 4.21 in shear, from a bulk modulus of 178 GPa, a shear modulus of 119 GPa and a density of 6.71 g/cm³. Its acoustic impedance is 47.6 MRayl.", "The three waves' speeds in km/s are 7.63, 3.82 and 3.82 along a. Over all directions they range from 3.82 to 7.63.", "Debye temperature: 583 K, from a mean speed of 4.64 km/s, which is over the single crystal's directions and weights the slowest waves most.", "Cahill's model gives 1.24 W/(m K) at 300 K for the conductivity that its lattice would have as a glass, which is roughly the least that it could have.", "Slack's formula gives 48 W/(m K) at 300 K, for 5 atoms in the primitive cell and a Grüneisen parameter of 1.40, which is only guessed from Poisson's ratio, 0.23. No scattering of phonons was calculated."]}, "run_times": {"this_calculation": ["revPBE relaxation in a fixed cell for the elastic constants, 2 runs (5 atoms, 256 k-points, 1 step): 2 s each on 4 vCPUs."]}}